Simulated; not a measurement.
{"formula": "KPt(PO4)2", "space_group": "P-3", "property": "Bader charges", "method": {"name": "r²SCAN, with Bader's analysis of the density", "program": "our DFT code", "known_error": "In our tests on over 100 crystals, our DFT code's and VASP's mean charges of an element differed by 0.01 e in the median, and by about 0.3 e at most, in perchlorates, where our DFT code's match a calculation with all the electrons."}, "notes": ["Sites are numbered by element in the order of the structure's list, and are given only where an element's atoms differ by 0.05 e or more.", "A Bader charge is not an oxidation state: in a salt it's usually smaller, and in an alloy it also counts how the atoms share the space.", "Our own script averages the atoms' charges, and gives any maximum of the density on a bond between two like atoms of a non-metal or metalloid to those atoms.", "Electrons between the atoms, as in an electride, count as an atom's unless the density has a maximum there.", "The values leave out spin–orbit coupling.", "The remaining notes are on the crystal's structure and ground state.", "Without a U, r²SCAN can turn an insulating oxide or halide with moments into a metal.", "r²SCAN can give a metal moments that are too large, or that the real one lacks, and can choose the wrong order."], "caution": "The crystal's structure or ground state is in some doubt; see the notes after the results.", "structure": {"cell": {"a": 4.737, "c": 8.434}, "sites": [["K", "1a", 0, 0, 0], ["Pt", "1b", 0, 0, 0.5], ["P", "2d", "1/3", "2/3", 0.2972], ["O", "2d", "1/3", "2/3", 0.1204], ["O", "6g", 0.0343, 0.3482, 0.3607]], "relaxed_in": "r²SCAN", "starting_structure": "a calculated one from the Alexandria database"}, "values": {"mean_charges_e": {"K": 0.91, "Pt": 1.98, "P": 3.86, "O": -1.32}, "charges_of_unlike_sites_e": {"O1": -1.46, "O2": -1.28}, "mean_basin_volumes_Å3": {"K": 21.4, "Pt": 11.4, "P": 2.9, "O": 15.2}}, "ground_state": {"method": "r²SCAN", "program": "our DFT code", "energy_above_hull_meV_per_atom": 53, "magnetic_order": "ferromagnetic", "kind_of_order_is_decided_in_this_method": false}, "notes_on_the_results": {"notes": ["The basins leave out 2% of the cell, where the density is under 0.001 electrons per bohr³.", "The remaining notes are on the crystal's structure and ground state.", "The magnetic order is undecided, since the lowest states are too close to rank with confidence.", "The Pt ions lie on a symmetry axis and, by a rough count from the net moment, may have their d level partly filled. Uniform strains that split it led to no clearly lower state, but no run started from a Jahn–Teller distortion that alternates from ion to ion. So r²SCAN could have missed a gap that needs such a distortion, or an order of the orbitals or charges.", "The ground state's Fermi level lies about 0.3 eV below a gap of about 2.5 eV, with 1 hole between them for every 12 atoms.", "Spin–orbit coupling takes the ground state's density of states at the Fermi level from 0.25 to 0.16 per eV per atom.", "Spin–orbit coupling takes the ground state's largest spin moment from 0.23 to 0.15 μB."]}, "run_times": {"this_property": ["Our DFT code, r²SCAN single point with Bader charges (12 atoms, 600 k-points, spin-polarised): 31 s on 16 vCPUs (Intel Xeon)."]}}